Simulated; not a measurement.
{"formula": "TiVMo3", "space_group": "Cmcm", "property": "optical response and colour of a metal", "method": {"name": "r²SCAN", "program": "dft", "known_error": "In our tests on 21 metals, its reflectance near 633 nm missed the measured one by 4 percentage points in the median, but by 19 to 28 in copper, TiN and AuAl₂, and in an earlier test by 38 in VN."}, "notes": ["The spectrum is that of independent particles, without local fields or spin–orbit coupling. The free electrons' damping isn't calculated, but taken as 0.1 eV. The transitions between bands are smeared by 0.1 eV, and their lifetimes, which would smooth peaks and dips, are left out.", "A reflectance is a flat surface's at normal incidence, and the colour is that of its mirror reflection in daylight. They and ε are means over polarisations. The film is free-standing and has that mean ε, and the sunlight is AM1.5G. The sphere is far smaller than the wavelength, and a value for a range is a mean over photon energy.", "The lowest plasmon is taken as the first energy at which ε₁ rises through zero with an ε₂ under 2, or under 5 if that zero is sharp. The strongest peak of energy loss can lie far higher. Over 8 eV ε₁ often grazes zero, so the plasmon can be many eV wide, and another zero could have counted. Its energy hasn't been tested against measurement."], "values": {"unscreened_plasma_energy_of_free_electrons_eV": 5.7, "least_unscreened_plasma_energy_over_polarisations_eV": 4.66, "polarisation_of_plasmon_and_onset": "along c", "lowest_plasmon_eV": 11.07, "interband_onset_eV": null, "reflectance_percent": {"450 nm": 59, "550 nm": 62, "633 nm": 63, "650 nm": 63}, "permittivity_at_633_nm": {"ε1": -4.5, "ε2": 31}, "interband_ε2": {"0.5 eV": 108, "0.75 eV": 66, "1 eV": 54, "1.25 eV": 42, "1.5 eV": 35, "2 eV": 30, "3 eV": 20, "5 eV": 16}, "plasmonic_quality_−ε1/ε2_at_633_nm": 0.15, "colour_CIELAB": {"L*": 83, "a*": 0, "b*": 2, "C*": 2}, "sunlight_absorbed_by_an_opaque_piece_percent": 32, "daylight_through_a_10_nm_film_percent": 14, "width_of_hyperbolic_range_eV": 0.0, "absorption_of_a_small_sphere_in_water_um2_per_um3": {"400 to 700 nm": 10, "700 to 1350 nm": 3.4}, "mean_interband_ε2_from_800_to_2500_nm": 57}, "structure": {"cell": {"a": 4.359, "b": 15.532, "c": 4.461}, "sites": [["Ti", "4c", 0, 0.0524, 0.25], ["V", "4c", 0, 0.247, 0.25], ["Mo", "4c", 0, 0.4465, 0.25], ["Mo", "4c", 0, 0.6536, 0.25], ["Mo", "4c", 0, 0.8485, 0.25]], "relaxed_in": "r²SCAN", "starting_structure": "a calculated one from the Alexandria database"}, "ground_state": {"method": "r²SCAN", "program": "dft", "energy_above_hull_meV_per_atom": 35, "magnetic_order": "none"}, "notes_on_the_results": {"notes": ["The free electrons' plasma energy is 5.70 eV (5.7 along a, 4.7 along b and 6.6 along c). The plasmon is given for light polarised along c, where the crystal conducts best. That polarisation's ε₁ first rises through zero at 3.38 eV, but with an ε₂ of 18 that is too damped to count as a plasmon. The lowest zero that is sharp, or has little loss, is the plasmon at 11.07 eV.", "Up to 8 eV, the mean ε₂ of the transitions between bands has a local peak of 24 at 4.0 eV. For light polarised along c, the ε₂ of the transitions between bands is already over 1 at 0.3 eV, the lowest energy that is looked at, so no onset is given. A clear window, in which it stays under 1 just above the plasmon, is looked for only where the plasmon lies under 5 eV.", "The absorption of a small sphere of it in water has no strong, clear peak between 0.5 and 5 eV, but rises to 26 μm² per μm³ by 5 eV. The sphere's plasmon needs ε₁ near −3.5 and a small ε₂.", "From 3.77 eV to 3.90 eV, ε₁ is negative for one polarisation and positive for another, and that is the widest of several such stretches. But to count as hyperbolic it has to be larger in size than ε₂ in both, and no such range is 0.05 eV wide. Within that stretch it comes nearest at 3.83 eV, where ε is 0.98 + 24i along a, −0.47 + 24i along b and −0.81 + 23i along c."]}, "run_times": {"this_property": ["r²SCAN single point with independent-particle optics (10 atoms, 400 k-points, 100-point k-mesh for the optics, 167 bands, k·p interpolation between the k-points): 1.7 min on 4 vCPUs (AMD EPYC)."]}}